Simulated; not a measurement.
{"title": "the dangling bond of (*C)₃Si• taking F from SF₄, on 4H-SiC(0001), with one H on each top Si atom", "sort": "a dangling bond's halogenation", "process": "chemical etching, by neutral molecules or atoms in a vacuum, with no ions, light or solvent", "equation": "(*C)₃Si• + SF₄(g) → (*C)₃SiF + SF₃(g)", "notation": "A star marks an atom that is bound to the rest of the solid, a dot a dangling bond, and (g) one molecule or atom in the gas.", "surface": "4H-SiC(0001), with one H on each top Si atom. On the reacting Si atom, H was taken off, which leaves a dangling bond.", "molecules": ["SF₄, sulfur tetrafluoride"], "series": [{"series": "A dangling bond takes a halogen from a molecule (the surface: 4H-SiC(0001), with one H on each top Si atom; the site: 1; the atom's end groups: none; the atom's bonds to the solid: 3)", "what_changes": "the etchant", "here": "SF₄"}, {"series": "A dangling bond takes a halogen from a molecule (the etchant: SF₄; the atom's end groups: none; the atom's bonds to the solid: 3)", "what_changes": "the surface and its site", "here": "4H-SiC(0001), with one H on each top Si atom; site 1; (*C)₃Si"}], "method": {"slab": "The slab was cut from the bulk crystal, with 4 bilayers and an H-capped back. The lowest bilayer and its H are held. For this record DFT relaxed all but the 36 held atoms of the slab's 119 (Si₄₈C₄₈H₂₃), in a periodic cell of 10.65 by 10.65 Å at 120° (0.98 nm²) that is 27.5 Å high. The cell's sides and the held atoms' places were set beforehand, with our DFT code, another plane-wave PAW code.", "dft": "Plane-wave PAW DFT in VASP 6.6.1, with a cutoff of 500 eV, the Γ point alone, Gaussian smearing of 0.01 eV and a dipole correction. Each gas is one molecule in a box, at the same cutoff. The PAW datasets are VASP's C_GW_new, F_GW_new, H_GW, S_h and Si, whose projectors are applied in real space on slabs. Structures were converged on r²SCAN+rVV10's own forces, to 0.03 eV/Å unless a doubt says otherwise, by our optimiser, in which a learned potential only chooses the next point. Each energy is then a single point from a fresh start, with its total moment held at a whole number. Where a closed shell on a slab had orbitals that polarise easily, or a narrow gap, a start with opposed moments was tried too, and a triplet if that won, if the gap was narrow or, in r²SCAN+rVV10, if one atom had filled and empty levels close together. A molecule with a small gap was tried at other total moments. Other methods began from r²SCAN+rVV10's moments, and on a slab kept an open shell's total. The lowest state is given, and that search can miss a lower one. The values in HSE06-D3(BJ), rev-vdW-DF2 and RPBE are such single points on r²SCAN+rVV10's structures, and not those methods' own minima or saddles. RPBE has no dispersion term, so can put a state that dispersion binds, as it does a large adsorbed molecule, far too high. Short launches in RPBE start each run, seed its spins, and print the charges of r²SCAN+rVV10's orbitals, which they then hold still. Their energies and forces, of which VASP can warn, aren't used. HSE06's exact exchange is on VASP's coarser grid (PRECFOCK = Fast), which by an estimate puts about 1% of such cases off by 0.02 to 0.05 eV, or over 10% of a small value.", "search": "Paths were searched with the potential PET-MAD (PET-MAD-S 1.6, learned from r²SCAN without spin), with D3(BJ) added. From 2 choices of reacting atoms it relaxed 80 poses with the bonds half made, tried to climb from 16 of them to saddles, and drove the bonds from 10 other starts, and found 8 paths, repeats included. One of the lowest paths was then tried in DFT. Each saddle has a negative curvature in DFT, and was followed down on both sides. A lower path, or another reaction altogether, may exist. Any barrier between the gas and the path's start wasn't searched for in DFT. Beside those counts, a second search from 40 new starts, with another learned potential, offered DFT no further path. The lowest product was also sought by a second search, from new starts.", "clusters": "A value “on a cluster” is the slab's in HSE06-D3(BJ), plus the named method's less HSE06-D3(BJ)'s on C3H9F4SSi, which is cut from each structure around the reacting atoms, with H on its 9 cut bonds. A gas is its own cluster. Those runs are PySCF's, all-electron and scalar-relativistic (X2C), with density fitting and no counterpoise correction. The functionals are in x2c-TZVPPall with added diffuse functions, and the VV10 and rVV10 terms are evaluated on densities that were converged without them. CCSD(T) is on restricted Hartree–Fock orbitals in x2c-TZVPPall, with a frozen core, and without the empty natural orbitals that MP2 and HSE06 hardly fill. MP2 adds those orbitals and the step to x2c-QZVPPall with diffuse functions, without extrapolating. Whatever the cluster leaves out, such as most of a molecule's binding by dispersion, stays the hybrid's. As a test of the cut, the change from r²SCAN+rVV10 to HSE06-D3(BJ) in the barrier differs by 0.01 eV between cluster and slab, or 3% of that value. In six steps of deposition, ωB97M-V's values on a cluster lay a mean 0.07 eV (6%) from its values on the whole slab in our DFT code, mostly binding more, and 0.19 eV (25%) for one adsorption.", "zero_point_terms": "They are harmonic, from the vibrations of 9 atoms at and around the reacting bonds, with all the others held. DFT's are from central differences of 0.03 Å, which soften the turning of an X–H, so that a free H₂'s or HF's reads up to about 200i cm⁻¹. "}, "known_errors": ["For five abstractions of H from silanes and germane by H or Br atoms in the gas, whose measured activation energies are 0.03 to 0.22 eV, r²SCAN+rVV10 and HSE06-D3(BJ) gave no barrier, and CCSD(T) on r²SCAN+rVV10's paths was 67% too low, so all missed our mark. These checks, and any counts of repeated searches, are from calculations in our DFT code, another code. The quickest 26 of 28 steps that were searched afresh in both codes had the same sort of outcome, though in one a search found only a part of the path. Their r²SCAN+rVV10 barriers and other energies differed by a mean 0.018 eV (under 2%), and by at most 0.05 eV but for two reaction energies (0.13 and 0.28 eV), whose searches probably found different products. The other 2 weren't compared.", "In a random 44 steps with a whole barrier, a harder search from another seed moved that by a mean 0.04 eV (3%), and lowered no highest saddle by over 0.05 eV, but in two it found only a barrier 0.3 or 0.5 eV (5 or 48%) higher. Of eight with a partial or stray path, it lowered one by 1.05 eV (75% of those barriers' mean). Of 11 with no barrier, it gave a saddle in one. ", "Energies are electronic ones, extrapolated to no smearing, with no zero-point, thermal or entropy terms and no spin–orbit coupling. They hold for this slab and coverage, and the slab's size wasn't varied for this case."], "doubts": ["Semilocal DFT spreads an unpaired electron too widely, which usually lowers a radical's barriers, and can remove them.", "Some of these results are doubtful; see the notes after them."], "reacting_bonds": {"mechanism_searched": "The reacting Si atom takes F from the molecule, whose rest leaves as a radical.", "site_and_mechanism": "directly", "bonds_to_form": ["Si85–F123"], "bonds_to_break": ["F123–S120"]}, "outcome": "One saddle was found on the path.", "values": [{"quantity": "barrier", "definition": "The energy of the saddle less that of the adsorbed complex. The path itself starts 0.22 eV above the latter, and no barrier between those two was calculated.", "eV": {"r²SCAN+rVV10": 0.51, "CCSD(T) on a cluster": 0.79, "HSE06-D3(BJ)": 0.64, "rev-vdW-DF2": 0.36, "RPBE": 0.29, "ωB97M-V on a cluster": 0.73}, "agreement": "The slab's 3 methods with dispersion span 0.28 eV, or 55% of r²SCAN+rVV10's value.", "zero_point_term_to_add_eV": {"r²SCAN+rVV10": -0.05}}, {"quantity": "saddle's energy from the gas", "definition": "The energy of the saddle less that of the reactants apart. It's negative where the saddle lies below the gas's level.", "eV": {"r²SCAN+rVV10": 0.16, "CCSD(T) on a cluster": 0.61, "HSE06-D3(BJ)": 0.29, "rev-vdW-DF2": 0.01, "RPBE": 0.45, "ωB97M-V on a cluster": 0.49}, "agreement": "The slab's 3 methods with dispersion agree on the sign, and span 0.28 eV, or 175% of r²SCAN+rVV10's value. RPBE, without dispersion, has the same sign as r²SCAN+rVV10.", "zero_point_term_to_add_eV": {"r²SCAN+rVV10": -0.05}}, {"quantity": "reverse barrier", "definition": "The energy of the saddle less that of the path's end.", "eV": {"r²SCAN+rVV10": 2.96, "CCSD(T) on a cluster": 3.5, "HSE06-D3(BJ)": 3.06, "rev-vdW-DF2": 2.7, "RPBE": 2.77, "ωB97M-V on a cluster": 3.42}, "agreement": "The slab's 3 methods with dispersion span 0.36 eV, or 12% of r²SCAN+rVV10's value.", "zero_point_term_to_add_eV": {"r²SCAN+rVV10": -0.04}}, {"quantity": "largest rise", "definition": "Each method's own largest rise from one state to a later one, between the reactants and the products, among the states that it calculated. In r²SCAN+rVV10 it's from the adsorbed complex to the saddle.", "eV": {"r²SCAN+rVV10": 0.51, "CCSD(T) on a cluster": 0.79, "HSE06-D3(BJ)": 0.64, "rev-vdW-DF2": 0.36, "RPBE": 0.45, "ωB97M-V on a cluster": 0.73}, "agreement": "The slab's 3 methods with dispersion span 0.28 eV, or 55% of r²SCAN+rVV10's value.", "zero_point_term_to_add_eV": {"r²SCAN+rVV10": -0.05}}, {"quantity": "adsorption energy", "definition": "The energy of the adsorbed complex less that of the reactants apart. It's negative where the gas binds, before it reacts. Only places near the reacting sites were searched.", "eV": {"r²SCAN+rVV10": -0.35, "CCSD(T) on a cluster": -0.18, "HSE06-D3(BJ)": -0.35, "rev-vdW-DF2": -0.35, "RPBE": 0.16, "ωB97M-V on a cluster": -0.23}, "agreement": "The slab's 3 methods with dispersion agree on the sign, and span 0.00 eV, or 0% of r²SCAN+rVV10's value. RPBE, without dispersion, has the opposite sign to r²SCAN+rVV10.", "zero_point_term_to_add_eV": {"r²SCAN+rVV10": 0.0}}, {"quantity": "reaction energy", "definition": "The energy of the products apart less that of the reactants apart. It's negative where the step releases energy. The surface after was relaxed from this path's end, and may not be in its lowest form.", "eV": {"r²SCAN+rVV10": -2.56, "CCSD(T) on a cluster": -2.63, "HSE06-D3(BJ)": -2.52, "rev-vdW-DF2": -2.48, "RPBE": -2.41, "ωB97M-V on a cluster": -2.67}, "agreement": "The slab's 3 methods with dispersion agree on the sign, and span 0.08 eV, or 3% of r²SCAN+rVV10's value. RPBE, without dispersion, has the same sign as r²SCAN+rVV10.", "zero_point_term_to_add_eV": {"r²SCAN+rVV10": -0.03}}, {"quantity": "reaction energy before anything leaves", "definition": "The energy of the path's end less that of the reactants apart.", "eV": {"r²SCAN+rVV10": -2.8, "CCSD(T) on a cluster": -2.89, "HSE06-D3(BJ)": -2.77, "rev-vdW-DF2": -2.69, "RPBE": -2.32, "ωB97M-V on a cluster": -2.93}, "agreement": "The slab's 3 methods with dispersion agree on the sign, and span 0.11 eV, or 4% of r²SCAN+rVV10's value. RPBE, without dispersion, has the same sign as r²SCAN+rVV10.", "zero_point_term_to_add_eV": {"r²SCAN+rVV10": -0.01}}, {"quantity": "desorption energy of what leaves", "definition": "The energy of the products apart less that of the path's end. It includes the surface's relaxation afterwards, and no barrier to it was searched for.", "eV": {"r²SCAN+rVV10": 0.24, "CCSD(T) on a cluster": 0.25, "HSE06-D3(BJ)": 0.25, "rev-vdW-DF2": 0.21, "RPBE": -0.09, "ωB97M-V on a cluster": 0.26}, "agreement": "The slab's 3 methods with dispersion agree on the sign, and span 0.04 eV, or 17% of r²SCAN+rVV10's value. RPBE, without dispersion, has the opposite sign to r²SCAN+rVV10.", "zero_point_term_to_add_eV": {"r²SCAN+rVV10": -0.01}}], "rate_constants": {"about": "log₁₀ of rates in s⁻¹ over one saddle at one site, by harmonic transition-state theory. Each takes its method's energies, and r²SCAN+rVV10's quantum vibrations of the atoms that the zero-point terms cover, with those under 50 cm⁻¹ raised to that. The spread is that of the methods with dispersion. It isn't the whole error, since tunnelling, other paths, anharmonic motion and the other atoms' entropy are left out. None is given where a barrier is too low for the theory, or from a molecule that the method binds by under 3kT. They haven't been checked against measurements, and aren't rates of growth or etching.", "tables": [{"of": "From the gas over the saddle. It's for a free site and an ideal gas at 1 Torr, and holds while adsorbed molecules mostly desorb again. None is given where they would mostly fill the site.", "rates": [{"celsius": 25, "log10_per_second": {"r²SCAN+rVV10": -0.8, "CCSD(T) on a cluster": -8.5, "HSE06-D3(BJ)": -3.0, "rev-vdW-DF2": 1.7, "RPBE": -5.8, "ωB97M-V on a cluster": -6.4}, "spread_in_decades": 10.2}, {"celsius": 250, "log10_per_second": {"r²SCAN+rVV10": 0.7, "CCSD(T) on a cluster": -3.8, "HSE06-D3(BJ)": -0.6, "rev-vdW-DF2": 2.1, "RPBE": -2.2, "ωB97M-V on a cluster": -2.6}, "spread_in_decades": 5.9}, {"celsius": 600, "log10_per_second": {"r²SCAN+rVV10": 1.6, "CCSD(T) on a cluster": -1.0, "HSE06-D3(BJ)": 0.9, "rev-vdW-DF2": 2.5, "RPBE": -0.1, "ωB97M-V on a cluster": -0.3}, "spread_in_decades": 3.5}]}, {"of": "From the adsorbed complex over the saddle. The molecule can desorb instead, so this doesn't rank gases by how readily they react.", "rates": [{"celsius": 25, "log10_per_second": {"r²SCAN+rVV10": 4.8, "CCSD(T) on a cluster": 0.0, "HSE06-D3(BJ)": 2.6, "rev-vdW-DF2": 7.3, "RPBE": null, "ωB97M-V on a cluster": 1.1}, "spread_in_decades": 7.3}, {"celsius": 250, "log10_per_second": {"r²SCAN+rVV10": 8.4, "CCSD(T) on a cluster": 5.6, "HSE06-D3(BJ)": 7.1, "rev-vdW-DF2": 9.8, "RPBE": null, "ωB97M-V on a cluster": 6.3}, "spread_in_decades": 4.2}, {"celsius": 600, "log10_per_second": {"r²SCAN+rVV10": 10.3, "CCSD(T) on a cluster": null, "HSE06-D3(BJ)": 9.5, "rev-vdW-DF2": 11.1, "RPBE": null, "ωB97M-V on a cluster": 9.0}}]}, {"of": "Backwards from the path's end over the saddle. The molecule can desorb instead, so this doesn't rank gases by how readily they react.", "rates": [{"celsius": 25, "log10_per_second": {"r²SCAN+rVV10": -37.3, "CCSD(T) on a cluster": -46.4, "HSE06-D3(BJ)": -39.0, "rev-vdW-DF2": -32.9, "RPBE": null, "ωB97M-V on a cluster": -45.0}, "spread_in_decades": 13.5}, {"celsius": 250, "log10_per_second": {"r²SCAN+rVV10": -15.9, "CCSD(T) on a cluster": -21.1, "HSE06-D3(BJ)": -16.9, "rev-vdW-DF2": -13.4, "RPBE": null, "ωB97M-V on a cluster": -20.3}, "spread_in_decades": 7.7}, {"celsius": 600, "log10_per_second": {"r²SCAN+rVV10": -4.5, "CCSD(T) on a cluster": -7.7, "HSE06-D3(BJ)": -5.1, "rev-vdW-DF2": null, "RPBE": null, "ωB97M-V on a cluster": -7.2}}]}]}, "notes": ["Where two minima follow each other on the path, the saddle between them wasn't located. They can differ in conformation or in bonding.", "A separate search over sites and conformers found no product of this equation alone that lies more than 0.05 eV below this path's.", "In the potential, 8 of the 8 paths that were found reached the product with no saddle."], "states": {"about": "All of these are r²SCAN+rVV10's, unless a key names another method. An atom's number is its place in the cell, and a bonded neighbour is any atom within about 1.3 times the sum of the covalent radii, which at a saddle can be a mere contact. Energies count from the surface before the step, with any arriving gas far away. An imaginary wavenumber is from DFT's curvature along a direction that the optimiser's model gave, so its size is roughly a lower limit. An atom's moment is that within its Voronoi cell. A slab's gap and edges are those of the whole thin slab at its k-points, surface states and underside included, so they aren't the material's own. Where a molecule has no bound empty level, its LUMO is a state of its box. The dipole is the whole cell's, and is positive where its positive end is on top. Bader's charges are from VASP's smooth valence density, in basins that critic2 found, and in tests lay up to 0.23 e from those of our DFT code (about 6% of Si's, and 10% of H's). ", "in_order": [{"state": "the surface before the step", "is": "a minimum", "bonded_neighbours_Å": {"Si85": "C82 1.88, C73 1.88, C83 1.88"}, "bader_charges_e": {"Si85": 2.06}, "moments_muB": {"cell": 1.0, "Si85": 0.64}, "gap_eV": {"r²SCAN+rVV10": 1.74, "HSE06-D3(BJ)": 2.21}, "band_edges_from_the_vacuum_eV": {"r²SCAN+rVV10": {"highest_filled": -5.37, "lowest_empty": -3.63}, "HSE06-D3(BJ)": {"highest_filled": -5.63, "lowest_empty": -3.42}}, "dipole_e_Å": -1.04}, {"state": "the arriving gas", "is": "a molecule of SF₄", "lengths_Å": {"F123–S120": 1.67}, "bonded_neighbours_Å": {"S120": "F121 1.56, F122 1.56, F123 1.67, F124 1.67", "F123": "S120 1.67"}, "bader_charges_e": {"S120": 2.6, "F123": -0.65}, "homo_lumo_gap_eV": {"r²SCAN+rVV10": 5.7, "HSE06-D3(BJ)": 7.05}}, {"state": "the adsorbed complex", "is": "a minimum off the path, the lowest that was found with the gas whole, which may lie at another site", "energy_eV": -0.35, "lengths_Å": {"F123–S120": 1.67, "S120–Si85": 3.28, "F124–H111": 2.37}, "bonded_neighbours_Å": {"Si85": "C82 1.87, C73 1.87, C83 1.87", "H111": "Si88 1.48", "S120": "F121 1.57, F122 1.58, F123 1.67, F124 1.67", "F123": "S120 1.67", "F124": "S120 1.67"}, "bader_charges_e": {"Si85": 2.14, "H111": -0.63, "S120": 2.45, "F123": -0.66, "F124": -0.66, "sum over the atoms from the gas": -0.17}, "moments_muB": {"cell": 1.0, "Si85": 0.52, "S120": 0.12}, "gap_eV": {"r²SCAN+rVV10": 1.55, "HSE06-D3(BJ)": 2.04}, "dipole_e_Å": -1.28}, {"state": "the path's start", "is": "a minimum", "energy_eV": -0.13, "lengths_Å": {"Si85–F123": 3.38, "F123–S120": 1.67}}, {"state": "intermediate 1", "is": "a minimum", "energy_eV": -0.2, "lengths_Å": {"Si85–F123": 3.78, "F123–S120": 1.67}}, {"state": "the saddle", "is": "a saddle", "energy_eV": 0.16, "lengths_Å": {"Si85–F123": 2.33, "F123–S120": 1.84}, "angles_deg": {"S120–F123–Si85": 154}, "imaginary_wavenumber_per_cm": 383, "bonded_neighbours_Å": {"Si85": "C82 1.87, C83 1.87, C73 1.87", "S120": "F121 1.56, F122 1.60, F124 1.64, F123 1.84", "F123": "S120 1.84"}, "bader_charges_e": {"Si85": 2.33, "S120": 2.38, "F123": -0.68}, "moments_muB": {"cell": 1.0, "Si85": 0.37, "S120": 0.18}, "gap_eV": {"r²SCAN+rVV10": 0.5, "HSE06-D3(BJ)": 0.85}, "dipole_e_Å": -1.04}, {"state": "the path's end", "is": "a minimum", "energy_eV": -2.8, "lengths_Å": {"Si85–F123": 1.61, "F123–S120": 2.86}, "bonded_neighbours_Å": {"Si85": "F123 1.61, C82 1.86, C73 1.86, C83 1.86", "S120": "F122 1.57, F121 1.68, F124 1.68", "F123": "Si85 1.61"}, "bader_charges_e": {"Si85": 2.91, "S120": 1.87, "F123": -0.86}, "moments_muB": {"cell": 1.0, "S120": 0.67, "F121": 0.12, "F124": 0.12}, "gap_eV": {"r²SCAN+rVV10": 1.29, "HSE06-D3(BJ)": 1.99}, "dipole_e_Å": -1.13}, {"state": "the surface after the step", "is": "a minimum", "lengths_Å": {"Si85–F123": 1.61}, "bonded_neighbours_Å": {"Si85": "F123 1.61, C82 1.86, C73 1.86, C83 1.86", "F123": "Si85 1.61"}, "bader_charges_e": {"Si85": 2.92, "F123": -0.86}, "gap_eV": {"r²SCAN+rVV10": 2.82, "HSE06-D3(BJ)": 3.42}, "band_edges_from_the_vacuum_eV": {"r²SCAN+rVV10": {"highest_filled": -6.31, "lowest_empty": -3.49}, "HSE06-D3(BJ)": {"highest_filled": -6.71, "lowest_empty": -3.29}}, "dipole_e_Å": -1.14}, {"state": "the leaving gas", "is": "a molecule of SF₃", "bonded_neighbours_Å": {"S120": "F122 1.58, F124 1.67, F121 1.67"}, "bader_charges_e": {"S120": 1.87}, "moments_muB": {"molecule": 1.0, "S120": 0.67, "F121": 0.13, "F124": 0.13}, "homo_lumo_gap_eV": {"r²SCAN+rVV10": 2.12, "HSE06-D3(BJ)": 3.3}}]}, "structures": {"about": "Positions in Å of the reacting groups and the atoms that hold them, with the vacuum along +z. The minima and saddles are r²SCAN+rVV10's. The slab is periodic in its plane, so two bonded atoms may be printed a cell apart.", "the path's start": "C73 -0.88 4.61 14.65; C82 -3.55 3.07 14.65; C83 -3.55 6.16 14.65; Si85 -2.66 4.61 15.25; S120 -2.78 5.22 20.15; F121 -1.36 5.71 19.74; F122 -2.48 3.79 20.68; F123 -2.92 4.55 18.62; F124 -2.46 5.78 21.68", "the saddle": "C73 -0.87 4.61 14.65; C82 -3.56 3.07 14.66; C83 -3.56 6.16 14.66; Si85 -2.66 4.61 15.21; S120 -3.22 5.68 19.09; F121 -1.69 5.97 18.96; F122 -3.08 4.27 19.81; F123 -3.05 4.78 17.50; F124 -3.27 6.36 20.58", "the path's end": "C73 -0.89 4.61 14.65; C82 -3.55 3.08 14.65; C83 -3.55 6.15 14.65; Si85 -2.66 4.61 15.22; S120 -3.01 5.83 19.38; F121 -1.40 6.18 19.08; F122 -2.59 4.34 19.65; F123 -2.66 4.60 16.83; F124 -4.60 5.30 19.26"}, "notes_on_the_results": {"doubts": ["It ends on a hexagonally stacked bilayer, which is one of this polytype's two sorts of terrace.", "The relaxation of the leaving gas ran out of steps, with a largest force of 0.04 eV/Å."]}, "run_times": ["search for the step's paths with the learned potential PET-MAD and D3(BJ) (124 atoms): 1,238 s on 16 vCPUs (AMD EPYC).", "starts for a second search with the learned potential PET-MAD and D3(BJ) (124 atoms): 346 s on 8 vCPUs (AMD EPYC).", "searches for saddles and their ends with a learned potential, and not DFT (124 atoms): 44 s on one shared H100.", "search for the lowest product with the learned potential PET-MAD and D3(BJ) (124 atoms): 224 s on 16 vCPUs (AMD EPYC).", "first guesses at the step's saddles with the learned potential PET-MAD and D3(BJ) (124 atoms): 451 s on 16 vCPUs (AMD EPYC).", "relaxations with a learned potential, and not DFT (120 atoms): 17 s on one shared H100.", "checks of the proposed structures with the learned potential PET-MAD and D3(BJ) (124 atoms): 63 s on 8 vCPUs (AMD EPYC).", "single points of a molecule or a capped cluster in HSE06-D3(BJ), ωB97M-V, r²SCAN+rVV10, in a triple-zeta basis, in PySCF, 7 runs (4 to 18 atoms): 43 to 370 s each on 8 vCPUs (AMD EPYC, Intel Xeon).", "CCSD(T) of a molecule or a capped cluster in a triple-zeta basis, with MP2 in a quadruple-zeta one, in PySCF, 2 runs (4 to 13 atoms): 79 to 183 s each on 16 vCPUs (AMD EPYC).", "CCSD(T) of a molecule or a capped cluster in a triple-zeta basis, with MP2 in a quadruple-zeta one, in PySCF, 2 runs (5 to 14 atoms): 57 s each on 8 vCPUs (AMD EPYC).", "CCSD(T) of a molecule or a capped cluster in a triple-zeta basis, with MP2 in a quadruple-zeta one, in PySCF, 3 runs (18 atoms): 2,966 to 4,235 s each on 32 vCPUs (AMD EPYC)."]}